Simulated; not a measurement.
{"formula": "V4O3F9", "space_group": "P1", "property": "refractive index and optical absorption", "method": {"name": "r²SCAN+U by independent particles, moved to HSE06's gap, without excitons, local fields, phonons or spin–orbit coupling", "program": "dft", "known_error": "We have no test on magnets, and in our tests on 54 other crystals with direct gaps over 1.2 eV, it missed the refractive index measured below the gap by 3% on average."}, "notes": ["HSE06 can hold up moments and open a false gap in a compound that is really a metal, as many with one d electron or a mixed valence are.", "The onsets share the error of HSE06's gap. In our tests on seven magnetic oxides of Ti or V, HSE06's gap was 0.9 to 2.2 eV wider than the measured one.", "Coordinates of k are in the reciprocal axes of the conventional cell.", "The remaining notes are on the crystal's structure and ground state.", "In our tests on five chlorides and bromides, the gap in r²SCAN with a U was up to 1.5 eV too narrow. We have tested no fluoride, whose gap may be several eV too narrow.", "r²SCAN+U can choose the wrong magnetic order, or give one to a crystal that really has none."], "caution": "Some of these results are doubtful; see the notes after them.", "values": {"refractive_index_at_long_wavelengths": 1.93, "electronic_permittivity": 3.73, "refractive_index_at_589_nm": 2.09, "refractive_index_at_589_nm_by_polarisation": {"at 46° from b": 1.73, "at 20° from a": 2.13, "at 42° from c": 2.36}, "birefringence_at_long_wavelengths": 0.436, "birefringence_at_589_nm": 0.632, "abbe_number": null, "onset_of_direct_absorption_at_1_per_μm_eV": 2.54, "onset_above_band_gap_eV": 0.22, "onset_of_direct_absorption_at_10_per_μm_eV": 2.85, "direct_absorption_at_589_nm_per_μm": 0, "efficiency_of_an_ideal_solar_cell_0.5_μm_thick_by_direct_absorption_percent": 10.0}, "structure": {"cell": {"a": 5.095, "b": 5.293, "c": 17.176, "alpha": 89.39, "beta": 81.5, "gamma": 61.18}, "sites": [["V", "1a", 0, 0, 0], ["V", "1a", 0.0205, 0.4969, 0.4973], ["V", "1a", 0.2963, 0.3619, 0.1223], ["V", "1a", 0.3224, 0.8676, 0.6212], ["V", "1a", 0.517, 0.7261, 0.2407], ["V", "1a", 0.5417, 0.2295, 0.747], ["V", "1a", 0.7681, 0.5902, 0.8714], ["V", "1a", 0.8086, 0.096, 0.3626], ["O", "1a", 0.1006, 0.9553, 0.2904], ["O", "1a", 0.4401, 0.5851, 0.1667], ["O", "1a", 0.4358, 0.062, 0.6651], ["O", "1a", 0.6404, 0.1911, 0.039], ["O", "1a", 0.6443, 0.3997, 0.8308], ["O", "1a", 0.6613, 0.6821, 0.5392], ["F", "1a", 0.0146, 0.8035, 0.434], ["F", "1a", 0.0214, 0.2951, 0.936], ["F", "1a", 0.0644, 0.6613, 0.0588], ["F", "1a", 0.0894, 0.1502, 0.5526], ["F", "1a", 0.1209, 0.4645, 0.7884], ["F", "1a", 0.1346, 0.1308, 0.0846], ["F", "1a", 0.1654, 0.6238, 0.5779], ["F", "1a", 0.4544, 0.7705, 0.9612], ["F", "1a", 0.46, 0.2669, 0.4514], ["F", "1a", 0.52, 0.0467, 0.1856], ["F", "1a", 0.5226, 0.532, 0.683], ["F", "1a", 0.546, 0.4298, 0.3106], ["F", "1a", 0.5572, 0.9332, 0.8145], ["F", "1a", 0.6089, 0.8944, 0.3303], ["F", "1a", 0.9482, 0.3364, 0.4079], ["F", "1a", 0.9538, 0.5152, 0.2111], ["F", "1a", 0.9582, 0.8174, 0.9113], ["F", "1a", 0.9579, 0.9953, 0.7032]], "relaxed_in": "r²SCAN+U (U = 1 eV on V)", "starting_structure": "a calculated one from the Materials Project"}, "ground_state": {"method": "r²SCAN+U", "program": "dft", "energy_above_hull_meV_per_atom": 2, "magnetic_order": "ferrimagnetic", "kind_of_order_is_decided_in_this_method": false}, "notes_on_the_results": {"notes": ["Every transition is moved up by 1.35 eV, which makes the least direct gap 2.36 eV, as in HSE06. The band gap in HSE06 is 2.32 eV, and without phonons nothing is absorbed between the two.", "The transition across r²SCAN+U's least direct gap, at the zone-boundary point k = (0.5, 0, 0), is forbidden or nearly so: its Kane energy 2|p|²/m is under 0.01 eV. No transition at that point up to 3.0 eV higher has a mean Kane energy of 1 eV.", "Some polarisation reaches 1 per μm at 2.51 eV, and at 2.88 eV all of them do, a spread of 0.37 eV. The first polarisation lies at 26° from b and the last at 39° from a, 84° apart. In between, the strongest absorption falls back to 1.7 per μm, at 2.74 eV.", "Up to 9 eV, the mean ε₂, smoothed by 0.1 eV, has peaks of 4.3 at 3.3 eV and 3.3 at 7.0 eV.", "The mean index rises by 0.2582 from 656 to 486 nm, for an Abbe number of 4.2, which doesn't count, since the crystal absorbs at or near those wavelengths.", "Sunlight (AM1.5G) offers 8.6 mA/cm² above the band gap of 2.32 eV, of which a film 500 nm thick on a mirror, with no reflection at its front, absorbs 5.4. With only the radiative loss of a perfect absorber with that gap, a film's efficiency would be 10.0%. That is as uncertain as the absorption near the edge.", "The shift exceeds the gap that it corrects, so the strength of the absorption near the edge is uncertain. Where that absorption is strong, the index is uncertain too, even at long wavelengths. In a magnet one shift for all transitions is crude, and those within an ion's own shell, which colour many such crystals, are missing.", "The remaining notes are on the crystal's structure and ground state.", "The magnetic order is undecided, since the lowest states are too close to rank with confidence."]}, "run_times": {"this_property": ["HSE06 single point with band energies (32 atoms, 16 k-points, bands at 4 k-points, spin-polarised): 97 s on 16 vCPUs (AMD EPYC).", "r²SCAN+U single point with independent-particle optics (32 atoms, 112 k-points, 262 bands, k·p interpolation between the k-points, spin-polarised): 3.1 min on 16 vCPUs (AMD EPYC).", "r²SCAN+U single point with independent-particle optics (32 atoms, 112 k-points, 1 k-point for the optics, 81 empty bands, spin-polarised): 13 min on 16 vCPUs (Intel Xeon).", "Together these used 4.8 vCPU-hours."]}}